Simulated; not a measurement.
{"formula": "Ho3Rh9Sn3Si2", "space_group": "P-62m", "property": "Mössbauer parameters", "of": {"nucleus": "119Sn"}, "method": {"name": "r²SCAN", "program": "our DFT code", "known_error": "In our tests its isomer shifts missed 27 measured ones by 0.12 mm/s on average, and its splittings were typically a quarter off, and too large for tin(II)."}, "notes": ["The parameters are for atoms at rest. Velocities are for the γ ray of 23.87 keV. The splitting has the sign of eQVzz, for the excited level's tabulated quadrupole moment Q of −132 mb (Stone, IAEA, INDC(NDS)-0833, 2021).", "The isomer shift is against CaSnO₃ or SnO₂, from the density at the nucleus by a straight line that is fitted to the measured shifts of 27 sites. How well it ranks similar crystals hasn't been tested. Any hyperfine field from the 4f moments of Ho is left out.", "Spin–orbit coupling is left out, which can move the gradients at and beside Sn. In our tests it moved some heavy elements' by next to nothing, and Bi's in Bi₂Se₃ by over half.", "The remaining notes are on the crystal's structure and ground state.", "Ho is calculated as trivalent, with its 4f electrons held in the core, so their moment and levels are left out. Its PAW file is pslibrary's, regenerated with an added f projector that was set by agreement with VASP.", "The ground state's values with spin–orbit coupling are our DFT code's without it, plus the changes that VASP finds in r²SCAN, since our DFT code can't add it with our PAW files that hold 4f electrons in the core."], "structure": {"cell": {"a": 9.721, "c": 3.476}, "sites": [["Ho", "3f", 0.3991, 0, 0], ["Rh", "3g", 0.1651, 0, 0.5], ["Rh", "6k", 0.1843, 0.7015, 0.5], ["Sn", "3f", 0.7598, 0, 0], ["Si", "2c", "1/3", "2/3", 0]], "relaxed_in": "r²SCAN", "starting_structure": "a calculated one from the Materials Project"}, "values": {"sites": {"Sn": {"isomer_shift_mm_per_s": 1.43, "quadrupole_splitting_mm_per_s": -0.35, "Vzz_1e21_V_per_m2": 4.04, "asymmetry": 0.54, "Vzz_axis": "along c"}}}, "ground_state": {"method": "r²SCAN", "program": "our DFT code", "energy_above_hull_meV_per_atom": 0, "magnetic_order_without_4f_moments": "none"}, "notes_on_the_results": {"notes": ["By Löwdin's projections, Sn's valence shell holds 1.28 s and 2.78 p electrons, of which the p orbital along the axis of Vzz holds 0.87 electrons, and the two across it 0.96 each on average. These counts move charge from anions to cations, so they compare only between sites with like neighbours, and to about 0.03 electron. In our tests an imbalance of under 0.2 electron followed the gradient poorly. In a few test crystals an s electron was worth about +3.6 mm/s of shift, and a p electron −0.4."]}, "run_times": {"this_property": ["Our DFT code, r²SCAN single point with electric field gradients (17 atoms, 882 k-points): 31 s on 16 vCPUs (AMD EPYC).", "Our DFT code, r²SCAN single point with electric field gradients (17 atoms, 350 k-points): 57 s on 4 vCPUs (AMD EPYC).", "Our DFT code, r²SCAN single point (17 atoms, 350 k-points): 75 s on 4 vCPUs (AMD EPYC).", "Together these used 17 vCPU-minutes."]}}